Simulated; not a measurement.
{"formula": "Zn3P2S8", "space_group": "P-4n2", "property": "relaxed structure and ground state", "method": {"name": "AM05", "program": "VASP 6.6.1", "in_general": "The crystal is relaxed with density functional theory in VASP, a plane-wave PAW code, using AM05, a GGA functional, with spin. DFT starts from a learned potential's guess (PET-MAD or PET-OMat) where that lies near the starting structure, and from the starting structure too where the guess goes far. A few collinear magnetic orders are tried wherever a moment survives, and the relaxation keeps the starting symmetry unless such an order lowers it. All this is at 0 K, for perfectly ordered crystals, without zero-point energy, spin–orbit coupling, a Hubbard U or long-range dispersion forces. VASP gives the energies, forces and stresses, and our own optimiser moves the atoms and the cell, with the stress corrected for the finite cutoff."}, "values": {"volume_Å3_per_atom": 21.25, "density_g_per_cm3": 3.09, "band_gap_eV": 2.34, "least_direct_gap_eV": 2.34, "magnetic_order": "none"}, "structure": {"cell": {"a": 7.799, "c": 9.082}, "sites": [["Zn", "2a", 0, 0, 0], ["Zn", "4h", 0, 0.5, 0.0148], ["P", "4f", 0.242, 0.258, 0.25], ["S", "8i", 0.0216, 0.7488, 0.8611], ["S", "8i", 0.0307, 0.2364, 0.3766]], "relaxed_in": "AM05", "starting_structure": "a measured one from the Crystallography Open Database", "before_relaxation": {"space_group": "P-4n2", "cell": {"a": 7.823, "c": 9.053}, "sites": [["Zn", "2a", 0, 0, 0], ["Zn", "4h", 0, 0.5, 0.0191], ["P", "4f", 0.2446, 0.2554, 0.25], ["S", "8i", 0.0216, 0.747, 0.8615], ["S", "8i", 0.0325, 0.234, 0.374]]}}, "measured": ["Measured at an unlisted temperature: a = 7.823 Å and c = 9.053 Å (Jörgens et al., Zeitschrift für anorganische und allgemeine Chemie 628, 1765, 2002; COD 1531661). The relaxed volume is 0.3% smaller. In the measured cell, the relaxed fractional coordinates put every atom within 0.04 Å of its measured place."], "notes_on_the_results": {"notes": ["Relaxed Zn₃P₂S₈: space group P-4n2, 26 atoms in the primitive cell, 21.25 Å³ per atom, 3.09 g/cm³", "Neighbours: Zn1 has 4 S at 2.34 Å [ZnS₄ tetrahedron, angles 107 to 115°]. Zn2 has 4 S (2 at 2.29 and 2 at 2.40 Å) [ZnS₄ tetrahedron, angles 103 to 129°]. P has 4 S (2 at 2.02 and 2 at 2.10 Å). S1 has 1 P at 2.10 Å and 2 Zn at 2.34 and 2.40 Å. S2 has 1 P at 2.02 Å and 1 Zn at 2.29 Å (P–S–Zn 105°). The shortest Zn–Zn distance is 3.90 Å.", "Elemental S couldn't be calculated in AM05, so there is no formation energy.", "Magnetism: no moments survive from a start with parallel spins.", "Band gap (AM05): 2.34 eV, direct, at Γ."]}, "run_times": {"this_calculation": ["The learned potential PET-MAD, first guess at the structure, which DFT may not use (26 atoms): 10 s on 4 vCPUs (AMD EPYC).", "VASP, AM05 single point, 2 runs (26 atoms): 48 s (8 k-points, spin-polarised, light settings) and 91 s (36 k-points) on 32 vCPUs.", "The learned potential PET-OMat, finite-difference Hessian to precondition DFT's relaxation (26 atoms): 11 s on 4 vCPUs (AMD EPYC).", "VASP, AM05 relaxation (26 atoms, 8 k-points, 3 steps): 1.7 min on 32 vCPUs (AMD EPYC).", "VASP, AM05 single point with band energies (26 atoms, 3×3×3 k-mesh, bands at 32 k-points): 2.6 min on 32 vCPUs (AMD EPYC).", "Together these used 3.5 vCPU-hours."]}}